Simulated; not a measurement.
{"formula": "C13H17FO3S", "space_group": "P2_1", "property": "spin–orbit splittings at the band edges", "method": {"name": "r²SCAN with spin–orbit coupling", "program": "dft", "known_error": "In our tests on 11 semiconductors with no atom heavier than tellurium, r²SCAN's split-off energies were typically 5% under the measured ones (in Carrier and Wei, arXiv:cond-mat/0403409), while its gaps are usually too narrow, and its spin splittings have had only one test against measurement (Sakano et al., arXiv:1205.3005)."}, "notes": ["The bands, and so the gap, were made self-consistent with spin–orbit coupling, with no atom moved.", "Coordinates of k are in the reciprocal axes of the conventional cell.", "The remaining notes are on the crystal's structure and ground state.", "In a crystal of molecules, the gap in r²SCAN+rVV10 was typically 35 to 45% narrower than by G₀W₀ in our tests."], "caution": "The crystal's structure or ground state is in some doubt; see the notes after the results.", "structure": {"cell": {"a": 7.265, "b": 5.579, "c": 15.814, "beta": 102.31}, "sites": [["C", "2a", 0.0917, -0.026, 0.0935], ["C", "2a", 0.1594, 0.0118, 0.1907], ["C", "2a", 0.1716, 0.7083, 0.5574], ["C", "2a", 0.2047, 0.7937, 0.4057], ["C", "2a", 0.1893, 0.7706, 0.6436], ["C", "2a", 0.2521, 0.2545, 0.2088], ["C", "2a", 0.2344, 0.8603, 0.4993], ["C", "2a", 0.255, 0, 0.0474], ["C", "2a", 0.2724, 0.9889, 0.6721], ["C", "2a", 0.3186, 0.0778, 0.5299], ["C", "2a", 0.3384, 0.1428, 0.6161], ["C", "2a", 0.3513, 0.2434, 0.0669], ["C", "2a", 0.4141, 0.2812, 0.1638], ["H", "2a", 0.0187, 0.6054, 0.9316], ["H", "2a", 0.0268, 0.7967, 0.0819], ["H", "2a", 0.0418, 0.9996, 0.2233], ["H", "2a", 0.0541, 0.7939, 0.3759], ["H", "2a", 0.1065, 0.5394, 0.534], ["H", "2a", 0.1501, 0.3993, 0.1898], ["H", "2a", 0.1408, 0.6524, 0.6886], ["H", "2a", 0.2625, 0.8732, 0.2173], ["H", "2a", 0.2074, -0.0211, 0.9775], ["H", "2a", 0.2557, 0.6131, 0.397], ["H", "2a", 0.2737, 0.9202, 0.3703], ["H", "2a", 0.2536, 0.3877, 0.0403], ["H", "2a", 0.3678, 0.1978, 0.4853], ["H", "2a", 0.3578, 0.8579, 0.0697], ["H", "2a", 0.403, 0.3119, 0.6396], ["H", "2a", 0.4741, 0.2587, 0.0376], ["H", "2a", 0.5272, 0.1569, 0.1916], ["O", "2a", 0.1885, 0.9109, 0.8216], ["O", "2a", 0.2773, 0.3247, 0.7875], ["O", "2a", 0.4842, 0.5284, 0.1787], ["S", "2a", 0.2992, 0.0701, 0.7812], ["F", "2a", 0.322, 0.28, 0.2989]], "relaxed_in": "r²SCAN+rVV10", "starting_structure": "a measured one from the Crystallography Open Database"}, "values": {"r²SCAN_gap_without_the_coupling_eV": 4.29, "r²SCAN_gap_with_the_coupling_eV": 4.29, "valence_top_at": "Γ", "conduction_bottom_at": "near k = (0.5, 0.42, −0.25)", "valence_spin_splitting_meV": 0, "valence_spin_splitting_coefficient_α_eV_Å": "under 0.05", "conduction_spin_splitting_meV": 0}, "ground_state": {"method": "r²SCAN+rVV10", "program": "dft", "energy_above_hull_meV_per_atom": 165, "magnetic_order": "none"}, "notes_on_the_results": {"notes": ["Without the coupling, neither edge is a threefold level that lies clear of the other bands, so no split-off energy is given.", "Spins at the valence edge: the band's two branches lie within 1 meV of each other. Near Γ they have no splitting that is linear in k, or one with a coefficient under 0.05 eV Å.", "Spins at the conduction edge: the band's two branches lie within 1 meV of each other. The edge lies 0.138 Å⁻¹ from the zone-boundary point k = (0.5, 0.5, 0), where time reversal makes them meet, and 15 meV lower than the band there. That is more than the splitting, so the edge has been moved by something else, and no linear coefficient describes it.", "The remaining notes are on the crystal's structure and ground state.", "The crystal's relaxation moved far from the starting structure.", "Its volume ends 8% smaller than in the measured structure from which it began. The calculation leaves out thermal and zero-point expansion."]}, "run_times": {"this_property": ["r²SCAN single point, 2 runs (70 atoms): 9 s (18 k-points) and 16 s (72 k-points) on 16 vCPUs (AMD EPYC).", "r²SCAN single point with band energies, 2 runs (70 atoms, 18 k-points): 21 s (bands at 35 k-points) and 28 s (bands at 58 k-points) on 16 vCPUs (AMD EPYC).", "r²SCAN+SOC single point with band energies (70 atoms, 18 k-points, with a search for the band edges over many further k-points): 6.0 min on 16 vCPUs (Intel Xeon).", "Together these used 1.9 vCPU-hours."]}}